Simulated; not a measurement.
{"material": "amorphous Ca₀.₉La₀.₁O₁.₀₅ on GaN", "family": "amorphous insulators on GaN and silicon carbide", "design": {"channel": "GaN", "host": "Ca", "guest": "La", "share": 0.1, "nitrogen": 0}, "what": "one cell of amorphous Ca₀.₉La₀.₁O₁.₀₅", "formula": "Ca50La6O59", "method": "Quenched from the melt with the learned potential PET-MAD, which also gave the vibrations, and relaxed with its cell in r²SCAN (our DFT code). The gap with vibrations is from one snapshot, so its difference from the gap at rest is noisy. A gap is at Γ. It passes over one filled level for every 20 anions, and up to as many empty ones that are spread over fewer than ten atoms. Our DFT code is version 0.2.0, and VASP is version 6.6.1, in our patched build r10. PET-MAD gives forces in two ways, as the gradient of its energy and by a quicker direct prediction, which needn't agree with it. This cell was quenched with the gradient, and the glasses in the method's own check against measurements with the direct forces. The optical permittivity is from r²SCAN in VASP.", "check_against_measurements": {"summary": "Barriers for holes were compared with 18 photoemission values from three groups, mostly of simple oxides on GaN. A change of insulator within one group's values was 0.63 eV off, against 1.03 eV for predicting no change, but among the metal oxides alone it was hardly better than predicting no change. Barriers for electrons failed the same check (1.6 eV off, no better than no change), and oxynitrides, the interface's own dipole and the other properties are unchecked.", "properties": {"barrier for holes": {"bar": "missed, with an error in a change of 0.63 eV, where 0.5 was allowed and predicting no change gives 1.03", "least_change_taken_as_resolved": "0.65 eV"}}, "failed": {"barrier for electrons": "an error in a change of 1.63 eV, against a bar of 0.50 and 1.60 for predicting no change"}}, "known_limit": "Against 12 measured cases on GaN and SiC, ten of this method's conduction edges were within about 0.8 eV, as often high as low. MgO's was about 3 eV too low, and that of an oxide of Al and Ti 1.5 eV too high. So a change in the barrier for electrons between insulators was no better than predicting none.", "caveats": ["By our own rule, a cell is partly crystallised if its cations' strongest Bragg peak is over half a perfect crystal's. Glassy ones have 0.15 to 0.4 of it, and some lie between.", "The hybrid's gaps of these glasses can miss those of real films by about 2 eV either way. Silica's is 9.9 eV against a measured 8.9 (Afanas'ev and Stesmans, 2000), and MgO's barriers on GaN are 2.3 eV for holes and 0.1 for electrons, against a measured 1.2 and 2.8 (Supardan and colleagues, 2019)."], "quench_ps": 13.8, "partly_crystallised": false, "density_g_cm3": 3.549, "optical_permittivity_zz": 3.578, "gap_ev": {"r2scan": 3.594, "hse06": 4.554, "dielectric_dependent_pbe0": 5.539, "dielectric_dependent_pbe0_with_vibrations": 5.28}, "cations": {"Ca": {"anions_around": 5.46, "median_bond_angstrom": 2.364}, "La": {"anions_around": 6.167, "median_bond_angstrom": 2.467}}, "largest_force_left_ev_angstrom": 0.053, "structure_from_learned_potential": {"lattice_angstrom": [[12.115, 0.0, 0.0], [0.0, 12.115, 0.0], [0.0, 0.0, 12.115]], "sites_fractional": [["O", 0.706, 0.1583, 0.3302], ["O", 0.0485, 0.4235, 0.5798], ["O", 0.6368, 0.8858, 0.0465], ["O", 0.4118, 0.8232, 0.5795], ["Ca", 0.298, 0.4703, 0.6958], ["O", 0.0642, 0.4692, 0.3289], ["O", 0.7279, 0.1587, 0.8296], ["Ca", 0.0458, 0.8524, 0.1221], ["Ca", 0.7277, 0.2427, 0.5003], ["Ca", 0.5551, 0.7648, 0.9316], ["O", 0.5665, 0.9079, 0.7918], ["Ca", 0.0082, 0.0493, 0.518], ["Ca", 0.3621, 0.6651, 0.4592], ["Ca", 0.7013, 0.5489, 0.0681], ["Ca", 0.6433, 0.3113, 0.7669], ["O", 0.009, 0.4969, 0.8876], ["Ca", 0.5333, 0.8917, 0.1962], ["Ca", 0.3218, 0.3929, 0.1593], ["Ca", 0.4529, 0.2392, 0.6233], ["Ca", 0.1725, 0.0886, 0.7586], ["O", 0.3736, 0.7972, 0.939], ["O", 0.2059, 0.3256, 0.778], ["O", 0.2385, 0.0937, 0.9341], ["La", 0.8625, 0.7901, 0.6317], ["Ca", 0.0404, 0.377, 0.1627], ["Ca", 0.7628, 0.9963, 0.416], ["O", 0.8191, 0.3938, 0.4135], ["O", 0.4635, 0.3909, 0.7498], ["O", 0.9496, 0.2107, 0.1902], ["O", 0.5744, 0.3775, 0.2243], ["O", 0.9494, 0.6325, 0.6931], ["Ca", 0.8442, 0.5036, 0.5771], ["O", 0.2392, 0.9045, 0.7569], ["Ca", 0.8889, 0.5643, 0.2959], ["Ca", 0.3124, 0.6467, 0.0329], ["O", 0.5334, 0.0719, 0.5558], ["Ca", 0.5127, 0.9225, 0.4521], ["Ca", 0.3571, 0.2442, 0.8649], ["O", 0.497, 0.1482, 0.7974], ["O", 0.018, 0.8666, 0.5602], ["La", 0.2762, 0.8743, 0.2858], ["O", 0.5095, 0.6428, 0.7717], ["O", 0.221, 0.7691, 0.1392], ["O", 0.1666, 0.0046, 0.1494], ["Ca", 0.4791, 0.5041, 0.8955], ["Ca", 0.0769, 0.6017, 0.5332], ["O", 0.2959, 0.1248, 0.6241], ["Ca", 0.5813, 0.7719, 0.6666], ["O", 0.8695, 0.4595, 0.1299], ["O", 0.53, 0.5785, 0.4564], ["Ca", 0.6767, 0.0192, 0.6728], ["Ca", 0.8157, 0.2842, 0.9499], ["Ca", 0.8309, 0.5486, 0.8245], ["Ca", 0.3448, 0.7295, 0.7585], ["O", 0.5928, 0.3435, 0.5574], ["Ca", 0.0992, 0.6442, 0.8036], ["O", 0.4225, 0.0121, 0.3044], ["La", 0.6817, 0.7012, 0.4194], ["O", 0.8867, 0.6712, 0.4512], ["La", 0.6047, 0.0535, 0.9375], ["Ca", 0.7749, 0.7961, 0.1522], ["Ca", 0.2041, 0.8504, 0.5704], ["O", 0.3373, 0.5217, 0.3013], ["Ca", 0.876, 0.8421, 0.9187], ["O", 0.6856, 0.8654, 0.539], ["O", 0.2266, 0.646, 0.6325], ["O", 0.8194, 0.0953, 0.5673], ["O", 0.1814, 0.7327, 0.4041], ["O", 0.0566, 0.7759, 0.9425], ["O", 0.8147, 0.3912, 0.7256], ["O", 0.5091, 0.6145, 0.0552], ["Ca", 0.5665, 0.5146, 0.6317], ["O", 0.6638, 0.4162, 0.9329], ["Ca", 0.0741, 0.0977, 0.2852], ["Ca", 0.1846, 0.4212, 0.9409], ["Ca", 0.1778, 0.2719, 0.599], ["Ca", 0.305, 0.1192, 0.4311], ["O", 0.8904, 0.9344, 0.0752], ["O", 0.1814, 0.2758, 0.1019], ["Ca", 0.557, 0.3067, 0.0496], ["Ca", 0.4834, 0.4006, 0.4052], ["O", 0.3889, 0.3704, 0.9951], ["Ca", 0.5258, 0.1657, 0.2603], ["O", 0.1655, 0.519, 0.0973], ["Ca", 0.4173, 0.9954, 0.7005], ["O", 0.2727, 0.5741, 0.8616], ["O", 0.713, 0.634, 0.62], ["O", 0.1323, 0.2177, 0.4176], ["Ca", 0.1643, 0.6166, 0.2533], ["Ca", 0.0006, 0.8135, 0.3812], ["O", 0.0399, 0.1627, 0.6587], ["Ca", 0.3054, 0.1356, 0.1189], ["O", 0.7162, 0.2014, 0.0827], ["O", 0.6813, 0.874, 0.3001], ["Ca", 0.99, 0.334, 0.4348], ["O", 0.9733, 0.2112, 0.8914], ["O", 0.7074, 0.6307, 0.242], ["Ca", 0.5064, 0.5979, 0.2413], ["O", 0.449, 0.7688, 0.3163], ["Ca", 0.8896, 0.1072, 0.7541], ["La", 0.7635, 0.3227, 0.2353], ["La", 0.2265, 0.8988, 0.9526], ["O", 0.3626, 0.2578, 0.2971], ["Ca", 0.0695, 0.1471, 0.0272], ["Ca", 0.8229, 0.0695, 0.178], ["Ca", 0.9836, 0.6054, 0.04], ["O", 0.4845, 0.1301, 0.0765], ["O", 0.9335, 0.9872, 0.3392], ["O", 0.8047, 0.6733, 0.9741], ["Ca", 0.2332, 0.3779, 0.3792], ["O", 0.8342, 0.9251, 0.7633], ["O", 0.1811, 0.9795, 0.4146], ["O", 0.3325, 0.3706, 0.5311], ["O", 0.974, 0.7094, 0.2114], ["Ca", 0.0047, 0.3475, 0.7572]]}, "structure_after_r2scan": {"lattice_angstrom": [[12.006, 0.144, -0.179], [0.144, 11.98, -0.102], [-0.179, -0.102, 12.306]], "sites_fractional": [["O", 0.7106, 0.174, 0.3452], ["O", 0.0415, 0.4392, 0.5892], ["O", 0.6401, 0.8873, 0.0449], ["O", 0.411, 0.8151, 0.5758], ["Ca", 0.2976, 0.4697, 0.695], ["O", 0.0689, 0.4691, 0.3374], ["O", 0.7344, 0.1633, 0.8532], ["Ca", 0.0545, 0.842, 0.1154], ["Ca", 0.7439, 0.2707, 0.5196], ["Ca", 0.5584, 0.7646, 0.9293], ["O", 0.556, 0.9086, 0.7939], ["Ca", 0.0484, 0.0566, 0.5134], ["Ca", 0.3691, 0.6551, 0.4558], ["Ca", 0.7042, 0.5497, 0.0698], ["Ca", 0.6463, 0.3091, 0.776], ["O", 0.0035, 0.4972, 0.8792], ["Ca", 0.5449, 0.8668, 0.1951], ["Ca", 0.3235, 0.3785, 0.1572], ["Ca", 0.4425, 0.2447, 0.6296], ["Ca", 0.1488, 0.1323, 0.776], ["O", 0.3741, 0.7917, 0.9403], ["O", 0.2086, 0.317, 0.7789], ["O", 0.2356, 0.0937, 0.9387], ["La", 0.8617, 0.8099, 0.6258], ["Ca", 0.0415, 0.3719, 0.1685], ["Ca", 0.766, 0.0113, 0.4277], ["O", 0.8233, 0.4114, 0.4136], ["O", 0.4696, 0.3976, 0.746], ["O", 0.9425, 0.2063, 0.1682], ["O", 0.5744, 0.3878, 0.22], ["O", 0.925, 0.6552, 0.7125], ["Ca", 0.8559, 0.5294, 0.5768], ["O", 0.2389, 0.8905, 0.7548], ["Ca", 0.8912, 0.5685, 0.2958], ["Ca", 0.3189, 0.64, 0.0295], ["O", 0.4842, 0.0675, 0.5464], ["Ca", 0.5053, 0.9171, 0.4478], ["Ca", 0.3659, 0.2281, 0.8866], ["O", 0.5017, 0.1474, 0.7852], ["O", 0.0228, 0.8761, 0.5561], ["La", 0.2824, 0.8664, 0.2818], ["O", 0.5231, 0.6429, 0.774], ["O", 0.2265, 0.7519, 0.1422], ["O", 0.1679, 0.9923, 0.15], ["Ca", 0.4833, 0.5058, 0.8913], ["Ca", 0.0917, 0.5984, 0.5079], ["O", 0.2667, 0.1206, 0.6286], ["Ca", 0.5811, 0.7755, 0.6665], ["O", 0.8708, 0.4568, 0.1329], ["O", 0.5365, 0.5664, 0.4508], ["Ca", 0.6418, 0.0317, 0.6692], ["Ca", 0.8267, 0.2658, 0.9811], ["Ca", 0.8188, 0.5544, 0.8251], ["Ca", 0.3486, 0.7246, 0.7569], ["O", 0.5826, 0.3319, 0.5553], ["Ca", 0.0905, 0.6469, 0.7958], ["O", 0.43, 0.0018, 0.2703], ["La", 0.6764, 0.7027, 0.4184], ["O", 0.8976, 0.6771, 0.4511], ["La", 0.607, 0.0512, 0.9386], ["Ca", 0.7862, 0.7942, 0.152], ["Ca", 0.2094, 0.8414, 0.5683], ["O", 0.3378, 0.5119, 0.2961], ["Ca", 0.8724, 0.8399, 0.9187], ["O", 0.6729, 0.8772, 0.5364], ["O", 0.2297, 0.6435, 0.6255], ["O", 0.7821, 0.1057, 0.5883], ["O", 0.1849, 0.7278, 0.3985], ["O", 0.0559, 0.7716, 0.9402], ["O", 0.7944, 0.4044, 0.7018], ["O", 0.5149, 0.6154, 0.056], ["Ca", 0.582, 0.5085, 0.628], ["O", 0.6704, 0.4128, 0.9368], ["Ca", 0.0816, 0.106, 0.2775], ["Ca", 0.1859, 0.4273, 0.9288], ["Ca", 0.1726, 0.28, 0.5976], ["Ca", 0.3199, 0.1174, 0.4431], ["O", 0.8956, 0.9324, 0.0779], ["O", 0.1836, 0.2503, 0.1482], ["Ca", 0.5586, 0.3164, 0.0495], ["Ca", 0.4851, 0.3872, 0.4043], ["O", 0.3805, 0.3849, 0.9913], ["Ca", 0.5425, 0.1563, 0.247], ["O", 0.1573, 0.5015, 0.0953], ["Ca", 0.3948, 0.9941, 0.6982], ["O", 0.2708, 0.5761, 0.855], ["O", 0.7093, 0.6468, 0.6032], ["O", 0.1312, 0.2174, 0.4201], ["Ca", 0.1684, 0.6086, 0.2483], ["Ca", 0.0016, 0.8217, 0.3785], ["O", 0.0176, 0.1856, 0.6481], ["Ca", 0.3155, 0.1126, 0.1353], ["O", 0.7013, 0.1925, 0.1016], ["O", 0.699, 0.8907, 0.2939], ["Ca", 0.9915, 0.3422, 0.4445], ["O", 0.9862, 0.2052, 0.8873], ["O", 0.7093, 0.6352, 0.2417], ["Ca", 0.5109, 0.5805, 0.2406], ["O", 0.4643, 0.7606, 0.325], ["Ca", 0.8775, 0.106, 0.7501], ["La", 0.7619, 0.3262, 0.2447], ["La", 0.2231, 0.8957, 0.9374], ["O", 0.3828, 0.2473, 0.3032], ["Ca", 0.0734, 0.1373, 0.0352], ["Ca", 0.8228, 0.0598, 0.1902], ["Ca", 0.9826, 0.597, 0.0366], ["O", 0.4701, 0.1514, 0.0473], ["O", 0.9408, 0.0086, 0.3514], ["O", 0.8028, 0.6727, 0.978], ["Ca", 0.2378, 0.3619, 0.3669], ["O", 0.8259, 0.9271, 0.7683], ["O", 0.1982, 0.9777, 0.4112], ["O", 0.3228, 0.3682, 0.5287], ["O", 0.9747, 0.7091, 0.2088], ["Ca", 0.986, 0.3518, 0.7514]]}, "run_times": ["r²SCAN and HSE06 on the channel's crystal in our DFT code (4 atoms): 11 s on 16 vCPUs (Intel Xeon).", "melt and quench of the insulator on the channel with PET-MAD, 10 runs (292 atoms): 923 to 1,870 s each on 16 vCPUs (AMD EPYC, Intel Xeon).", "r²SCAN relaxation of the stack in our DFT code, 10 runs (382 atoms): 639 to 1,690 s each on 16 vCPUs (Intel Xeon).", "melt, quench and vibrations of the glass with PET-MAD, on its energy's gradient, 6 runs (115 atoms): 3,097 to 3,681 s each on 4 vCPUs (AMD EPYC).", "r²SCAN relaxation of the glass in our DFT code, 6 runs (115 atoms): 182 to 1,508 s each on 16 vCPUs (AMD EPYC, Intel Xeon).", "levels of the glass in our DFT code, once with HSE06 and twice with dielectric-dependent PBE0, 6 runs (115 atoms): 316 to 742 s each on 16 vCPUs (AMD EPYC, Intel Xeon)."]}